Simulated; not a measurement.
{"formula": "Gd2Ni2Sn", "space_group": "Cmmm", "property": "Mössbauer parameters", "of": {"nucleus": "119Sn"}, "method": {"name": "r²SCAN", "program": "dft", "known_error": "In our tests its isomer shifts missed 27 measured ones by 0.12 mm/s on average, and its splittings were typically a quarter off, and too large for tin(II)."}, "notes": ["The parameters are for atoms at rest. Velocities are for the γ ray of 23.87 keV. The splitting has the sign of eQVzz, for the excited level's tabulated quadrupole moment Q of −132 mb (Stone, IAEA, INDC(NDS)-0833, 2021).", "The hyperfine field rests on the calculated magnetic order, leaves out its orbital and dipolar parts, and isn't given as a value. At Sb in Pd₂MnSb it was 15% too large (Phys. Rev. C 13, OSTI 7362589).", "The isomer shift is against CaSnO₃ or SnO₂, from the density at the nucleus by a straight line that is fitted to the measured shifts of 27 sites. How well it ranks similar crystals hasn't been tested.", "Spin–orbit coupling is left out, which can move the gradients at and beside Gd and Sn. In our tests it moved some heavy elements' by next to nothing, and Bi's in Bi₂Se₃ by over half.", "The gradients are those of the magnetic state, whose order, uneven filling of the orbitals or slight distortion can give a site a gradient or an asymmetry that the structure's symmetry forbids.", "The remaining notes are on the crystal's structure and ground state.", "r²SCAN can choose the wrong magnetic order in a metal."], "caution": "The crystal's structure or ground state is in some doubt; see the notes after the results.", "structure": {"cell": {"a": 3.981, "b": 13.906, "c": 3.715}, "sites": [["Gd", "4i", 0, 0.1363, 0], ["Ni", "4j", 0, 0.3018, 0.5], ["Sn", "2c", 0.5, 0, 0.5]], "relaxed_in": "r²SCAN", "starting_structure": "a calculated one from the Open Quantum Materials Database"}, "values": {"sites": {"Sn": {"isomer_shift_mm_per_s": 1.89, "quadrupole_splitting_mm_per_s": 1.0, "Vzz_1e21_V_per_m2": -11.4, "asymmetry": 0.64, "Vzz_axis": "along b (towards a neighbouring Ni)", "contact_hyperfine_field_T": null}}}, "ground_state": {"method": "r²SCAN", "program": "dft", "energy_above_hull_meV_per_atom": 34, "magnetic_order": "antiferromagnetic", "kind_of_order_is_decided_in_this_method": false}, "notes_on_the_results": {"notes": ["At Sn the calculation gives a contact hyperfine field of zero.", "By Löwdin's projections, Sn's valence shell holds 1.40 s and 2.99 p electrons, of which the p orbital along the axis of Vzz holds 1.08 electrons, and the two across it 0.96 each on average. These counts move charge from anions to cations, so they compare only between sites with like neighbours, and to about 0.03 electron. In our tests an imbalance of under 0.2 electron followed the gradient poorly. In a few test crystals an s electron was worth about +3.6 mm/s of shift, and a p electron −0.4.", "The remaining notes are on the crystal's structure and ground state.", "The magnetic order is undecided, since the lowest states are too close to rank with confidence."]}, "run_times": {"this_property": ["r²SCAN single point with electric field gradients, 2 runs (10 atoms, spin-polarised): 23 s (1,024 k-points) and 51 s (2,160 k-points) on 16 vCPUs (AMD EPYC).", "r²SCAN single point (10 atoms, 480 k-points, spin-polarised): 41 s on 16 vCPUs (Intel Xeon).", "Together these used 31 vCPU-minutes."]}}